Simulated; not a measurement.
{"material": "ZrB₁₂ on Si(111)", "family": "metallic compounds on silicon and germanium", "design": {"semiconductor": "Si", "face": "(111)", "contact": "ZrB12"}, "name": "ZrB₁₂ on Si(111)", "semiconductor": "Si", "semiconductor_face": "(111)", "contact": "ZrB12", "contact_structure": "relaxed from COD 8100741", "contact_space_group": "Fm-3m", "spin": "none, so any magnetic order is left out", "terminating_element": null, "segregated_element": null, "method": "Periodic cells of alternating semiconductor and contact, each with two interfaces and its own orientation of the contact, which takes the strain. The learned potential PET-MAD chose each cell's endings and arrangement. Our DFT code then relaxed all but the semiconductor's middle in r²SCAN (PAW, 480 eV). A barrier joins r²SCAN's Fermi level to the bulk's HSE06 band edges through the electrostatic potential in that middle, with spin–orbit coupling in the valence edge. It and the interface energy are means of the cell's two interfaces. The interface energy is against the bulk semiconductor and the strained contact, whose strain energy is the learned potential's, at the chemical potentials given, which are in the middle of any range that is left free, and against the pure element for any added atoms. That with no reservoir has each cell at the potentials that favour it least, of those that the two crystals allow. A relaxation has settled once its forces are under 0.12 eV/Å and the next step promises under 0.03 eV, or once they are under 0.35 eV/Å and two steps have gained under 0.03 eV.", "check_against_measurements": {"summary": "This method failed its comparison with measurements on such contacts. Against published barriers of 12 compound contacts on Si and Ge, half of them sputtered nitrides and most with one reading, it was 0.30 eV off (root mean square). The difference between two contacts was 0.36 eV off, which is worse than the 0.26 eV of predicting none, and had the right sign in only 7 of 18 pairs that differ by 0.2 eV or more. Three of the nitrides, including the worst miss, had an amorphous layer at the interface, which the calculation lacks, but it fails without them too. SiGe and interface energies are unchecked. So these values are this method's, and aren't known to be a real contact's.", "properties": {}}, "notes": ["every interface is clean and at 0 K; the search lets the outer 3 to 4 Å of each crystal mix, which for a reactive metal can take up most or all of the contact, as that may be only 11 Å thick", "the search is short and can miss the lowest arrangement, and the barriers have no image lowering or band bending", "the k-mesh is shifted to leave out the zone's centre, so states at a band's very edge aren't sampled; a negative barrier means that the Fermi level lies in the band, and its size is rough", "VASP supplied the band edges' small steps from the k-mesh to the true extrema, and the spin–orbit shift"], "caution": "Some of these results are doubtful; see the notes after them.", "electron_barrier_eV": 0.31, "hole_barrier_eV": 0.81, "hse06_band_gap_eV": 1.12, "interface_energy_J_per_m2": 1.35, "interface_energy_with_no_reservoir_J_per_m2": 1.88, "values_are": "means over the cells", "cells_without_a_result": 0, "barrier_standard_error_eV": 0.19, "barrier_standard_error_is": "from the difference between a cell's two interfaces", "chemical_potentials_against_the_elements_eV": {"Si": 0.0, "Zr": -1.48, "B": -0.12}, "cells": [{"contact_face": "(111)", "contact_strains_percent": [-2.6, -2.6], "area_angstrom2": 89.7, "formula": "B168Si98Zr17", "electron_barrier_eV": 0.41, "hole_barrier_eV": 0.71, "interface_energy_J_per_m2": 1.32, "rough_electron_barriers_at_the_semiconductors_upper_and_lower_faces_from_the_field_in_its_middle_eV": [0.7, 0.13], "k_mesh": [4, 4, 1], "largest_force_eV_per_angstrom": 0.097, "relaxation_settled": true, "thickest_mixed_layer_angstrom": 0.9, "contact_atoms": 185, "contact_atoms_over_3.6_angstrom_from_the_semiconductors": 128, "structure_from_the_learned_potential": {"lattice_angstrom": [[-1.923, 9.993, 0.0], [-7.693, -6.662, 0.0], [-1.011, -0.535, 38.201]], "species": ["B", "B", "B", "B", "B", "B", "B", "B", "B", "B", "B", "B", "B", "B", "B", "B", "B", "B", "B", "B", "B", "B", "B", "B", "B", "B", "B", "B", "B", "B", "B", "B", "B", "B", "B", "B", "Zr", "Zr", "Zr", "Zr", "B", "B", "B", "B", "B", "B", "B", "B", "B", "B", "B", "B", "Si", "Si", "Si", "Si", "Si", "Si", "Si", "Zr", "Si", "Si", "Si", "Si", "Si", "Si", "Si", "Si", "Si", "Si", "Si", "Si", "Si", "Si", "Si", "Si", "Si", "Si", "Si", "Si", "Si", "Si", "Si", "Si", "Si", "Si", "Si", "Si", "Si", "Si", "Si", "Si", "Si", "Si", "Si", "Si", "Si", "Si", "Si", "Si", "Si", "Si", "Si", "Si", "Si", "Si", "Si", "Si", "Si", "Si", "Si", "Si", "Si", "Si", "Si", "Si", "Si", "Si", "Si", "Si", "Si", "Si", "Si", "Si", "Si", "Si", "Si", "Si", "Si", "Si", "Si", "Si", "Si", "Si", "Si", "Si", "Si", "Si", "Si", "Si", "Si", "Si", "Si", "Si", "Si", "Si", "Si", "Si", "Si", "Si", "Si", "B", "B", "B", "B", "B", "B", "B", "B", "B", "B", "B", "B", "Zr", "Zr", "Zr", "Zr", "B", "B", "B", "B", "B", "B", "B", "B", "B", "B", "B", "B", "B", "B", "B", "B", "B", "B", "B", "B", "B", "B", "B", "B", "B", "B", "B", "B", "B", "B", "B", "B", "B", "B", "B", "B", "B", "B", "B", "B", "B", "B", "B", "B", "B", "B", "B", "B", "Zr", "Zr", "Zr", "Zr", "B", "B", "B", "B", "B", "B", "B", "B", "B", "B", "B", "B", "B", "B", "B", "B", "B", "B", "B", "B", "B", "B", "B", "B", "B", "B", "B", "B", "B", "B", "B", "B", "B", "B", "B", "B", "B", "B", "B", "B", "B", "B", "B", "B", "B", "B", "B", "B", "Zr", "Zr", "Zr", "Zr", "B", "B", "B", "B", "B", "B", "B", "B", "B", "B", "B", "B"], "cartesian_positions_angstrom": [[-6.026, -0.587, -14.852], [-7.999, 1.663, -14.86], [-1.268, 5.5, -14.846], [-5.396, -3.912, -14.847], [-8.311, 3.28, -14.846], [-7.332, -1.721, -14.85], [-1.595, 7.19, -14.836], [-7.025, -3.34, -14.841], [-6.993, 4.394, -14.832], [-4.156, -2.825, -14.831], [-4.469, -1.128, -14.821], [-0.636, 2.209, -14.83], [-3.144, 7.745, -14.825], [-5.12, 2.18, -14.822], [-6.369, 1.104, -14.819], [-2.19, 2.747, -14.82], [-0.318, 0.516, -14.814], [-5.433, 3.869, -14.824], [-2.518, 4.431, -14.826], [-4.447, 6.625, -14.812], [-4.139, 5.008, -14.811], [-3.18, 0.012, -14.821], [-1.557, -0.561, -14.788], [-3.493, 1.625, -14.8], [-8.299, 0.733, -13.392], [-6.655, 0.129, -13.376], [-7.993, -0.995, -13.389], [-5.704, -4.854, -13.367], [-7.349, -4.271, -13.362], [-3.216, -2.637, -13.347], [-7.039, -6.014, -13.345], [-4.48, 4.106, -13.332], [-1.85, -1.536, -13.328], [-4.174, 2.375, -13.333], [-2.805, 3.5, -13.332], [-3.495, -0.888, -13.338], [-5.744, -2.285, -12.925], [-6.736, 2.774, -12.89], [-2.845, 6.072, -12.882], [-1.842, 1.145, -12.801], [-6.761, 5.385, -11.924], [-9.241, 3.027, -11.934], [-1.83, 3.708, -11.932], [-4.684, 1.569, -11.915], [-7.842, -3.492, -11.93], [-4.14, -0.148, -11.917], [-5.379, 6.483, -11.893], [-5.173, 4.722, -11.89], [-2.859, 8.427, -11.88], [-5.84, 0.239, -11.872], [-8.83, 1.352, -11.878], [-8.282, -1.761, -11.874], [-7.711, -0.059, -10.792], [-6.189, -3.93, -10.623], [-5.038, 3.209, -10.574], [-4.195, 7.419, -10.54], [-7.739, -5.769, -10.457], [-2.719, -0.146, -10.437], [-2.722, 2.92, -10.406], [-5.145, -1.315, -10.035], [-7.661, -0.03, -8.376], [-3.802, 6.69, -8.329], [-5.712, 3.291, -8.326], [-7.685, -6.598, -8.248], [-5.799, -3.409, -8.259], [-1.968, 3.291, -8.219], [-3.732, 0.028, -8.183], [-1.883, 7.786, -7.516], [-7.705, -2.234, -7.502], [-5.751, 1.092, -7.491], [-3.852, 4.464, -7.468], [-7.631, 4.38, -7.47], [-3.796, -2.251, -7.458], [-1.858, 1.132, -7.368], [-7.693, -2.221, -5.104], [-1.923, 7.773, -5.104], [-5.77, 1.11, -5.104], [-7.693, 4.442, -5.104], [-1.923, 1.11, -5.104], [-3.846, 4.442, -5.104], [-3.846, -2.221, -5.104], [-5.77, -1.11, -4.318], [-7.693, 2.221, -4.318], [-3.846, 2.221, -4.318], [-5.77, 5.552, -4.318], [-7.693, -4.442, -4.318], [-1.923, 5.552, -4.318], [-1.923, -1.11, -4.318], [-5.77, -1.11, -1.963], [-7.693, 2.221, -1.963], [-3.846, 2.221, -1.963], [-5.77, 5.552, -1.963], [-7.693, -4.442, -1.963], [-1.923, 5.552, -1.963], [-1.923, -1.11, -1.963], [-3.846, 0.0, -1.178], [-5.77, 3.331, -1.178], [-1.923, 3.331, -1.178], [-3.846, 6.662, -1.178], [-5.77, -3.331, -1.178], [-7.693, 0.0, -1.178], [-1.923, 9.993, -1.178], [-3.846, 0.0, 1.178], [-5.77, 3.331, 1.178], [-1.923, 3.331, 1.178], [-3.846, 6.662, 1.178], [-5.77, -3.331, 1.178], [-7.693, 0.0, 1.178], [-1.923, 9.993, 1.178], [-1.923, 1.11, 1.963], [-3.846, 4.442, 1.963], [-7.693, -2.221, 1.963], [-1.923, 7.773, 1.963], [-3.846, -2.221, 1.963], [-5.77, 1.11, 1.963], [-7.693, 4.442, 1.963], [-1.923, 1.11, 4.318], [-3.846, 4.442, 4.318], [-7.693, -2.221, 4.318], [-1.923, 7.773, 4.318], [-3.846, -2.221, 4.318], [-5.77, 1.11, 4.318], [-7.693, 4.442, 4.318], [-7.693, -4.442, 5.104], [-1.923, 5.552, 5.104], [-5.77, -1.11, 5.104], [-7.693, 2.221, 5.104], [-1.923, -1.11, 5.104], [-3.846, 2.221, 5.104], [-5.77, 5.552, 5.104], [-7.698, 2.223, 7.374], [-5.771, 5.578, 7.465], [-5.757, -1.127, 7.466], [-1.953, -1.119, 7.466], [-7.724, -4.462, 7.507], [-3.855, 2.253, 7.506], [-1.899, 5.538, 7.506], [-5.849, 3.356, 8.203], [-7.642, 0.054, 8.204], [-9.606, 3.252, 8.208], [-3.817, 6.661, 8.29], [-3.871, 0.03, 8.292], [-5.796, -3.362, 8.292], [-1.929, 3.33, 8.383], [-6.542, 3.781, 10.405], [-6.929, 0.445, 10.407], [-1.93, 9.089, 10.411], [-4.578, 0.111, 10.54], [-3.405, 7.227, 10.541], [-5.514, -4.018, 10.541], [-1.935, 3.332, 10.796], [-1.315, 5.028, 11.841], [-0.778, 1.945, 11.842], [-3.713, 3.015, 11.842], [-4.279, -3.142, 11.857], [-4.445, -1.396, 11.858], [-2.851, -2.126, 11.86], [-1.81, 6.727, 11.871], [-4.933, 1.739, 11.872], [-6.756, -5.135, 11.872], [-0.338, 0.278, 11.912], [-7.785, -0.427, 11.913], [-5.37, 3.472, 11.916], [-7.704, 2.219, 12.729], [-6.778, -2.766, 12.845], [-2.872, 0.579, 12.846], [-3.847, 5.52, 12.847], [-6.065, 4.214, 13.296], [-6.798, -0.198, 13.296], [-2.557, 9.306, 13.298], [-2.253, 7.558, 13.296], [-7.734, 4.825, 13.295], [-5.435, 0.941, 13.297], [-6.39, 5.956, 13.298], [-5.126, -0.787, 13.298], [-3.904, 8.151, 13.3], [-1.597, 4.281, 13.368], [-1.283, 2.562, 13.368], [-2.927, 3.148, 13.369], [-6.107, 1.689, 14.761], [-8.964, 1.1, 14.762], [-8.046, 3.868, 14.763], [-5.462, -1.701, 14.775], [-6.422, 3.3, 14.773], [-2.606, -1.096, 14.777], [-7.411, 0.566, 14.774], [-5.142, -3.316, 14.779], [-5.434, 6.122, 14.776], [-2.572, 6.639, 14.786], [-9.284, 2.79, 14.776], [-4.166, -0.566, 14.782], [-4.194, 7.207, 14.784], [-6.445, -4.437, 14.786], [-4.484, 1.124, 14.789], [-1.292, 0.02, 14.798], [-5.126, 4.426, 14.798], [-7.085, -1.12, 14.799], [-2.272, 5.019, 14.807], [-7.998, -3.888, 14.806], [-3.232, 2.195, 14.81], [-1.598, 1.638, 14.83], [-3.571, 3.882, 14.828], [-8.334, -2.194, 14.829], [-6.435, 0.757, 16.228], [-2.588, 4.092, 16.266], [-5.478, -4.242, 16.243], [-1.637, -0.916, 16.243], [-6.099, -0.955, 16.241], [-2.273, 2.38, 16.268], [-7.073, 4.046, 16.229], [-3.223, 7.375, 16.246], [-4.795, 0.186, 16.248], [-0.948, 3.508, 16.265], [-5.76, 5.194, 16.243], [-1.91, 8.511, 16.232], [-7.704, -5.559, 16.918], [-3.857, -2.222, 16.916], [-8.662, -0.556, 16.916], [-4.825, 2.776, 16.919], [-6.082, -3.536, 17.629], [-2.244, -0.208, 17.631], [-7.043, 1.464, 17.618], [-3.208, 4.792, 17.645], [-6.41, -1.834, 17.628], [-2.577, 1.498, 17.649], [-7.381, 3.166, 17.619], [-3.531, 6.497, 17.632], [-7.724, -2.973, 17.643], [-3.884, 0.357, 17.636], [-8.69, 2.022, 17.623], [-4.848, 5.367, 17.632], [-7.076, -1.086, 19.067], [-3.226, 2.246, 19.097], [-8.033, 3.91, 19.072], [-4.192, 7.243, 19.079], [-6.423, -4.474, 19.074], [-2.577, -1.14, 19.084], [-7.386, 0.523, 19.062], [-3.533, 3.856, 19.096], [-8.377, -2.215, 19.08], [-4.53, 1.117, 19.084], [-9.338, 2.784, 19.07], [-5.493, 6.11, 19.088], [-5.118, -3.345, 19.085], [-1.272, -0.012, 19.078], [-6.081, 1.65, 19.079], [-2.231, 4.987, 19.083], [-5.446, -1.65, 19.088], [-1.598, 1.682, 19.093], [-6.404, 3.344, 19.073], [-2.562, 6.68, 19.085], [-8.052, -3.908, 19.09], [-4.207, -0.576, 19.093], [-9.015, 1.091, 19.083], [-5.164, 4.417, 19.076], [-7.396, -2.022, 20.519], [-3.559, 1.306, 20.541], [-8.363, 2.97, 20.52], [-4.514, 6.311, 20.533], [-7.069, -3.73, 20.526], [-3.227, -0.4, 20.54], [-8.025, 1.264, 20.52], [-4.202, 4.604, 20.535], [-5.757, -2.593, 20.536], [-1.916, 0.734, 20.535], [-6.721, 2.408, 20.527], [-2.878, 5.732, 20.529], [-2.895, 8.323, 21.245], [-6.748, 4.995, 21.247], [-1.942, 3.324, 21.247], [-5.778, -0.004, 21.248], [-8.968, 3.678, 21.906], [-5.123, 7.015, 21.92], [-8.009, -1.323, 21.901], [-4.17, 2.015, 21.928], [-7.385, -4.614, 21.903], [-3.528, -1.274, 21.933], [-8.33, 0.384, 21.906], [-4.511, 3.725, 21.923], [-1.001, 0.905, 21.921], [-4.842, -2.416, 21.921], [-1.96, 5.912, 21.909], [-5.812, 2.576, 21.916]]}, "structure_relaxed_in_r2scan": {"lattice_angstrom": [[-1.923, 9.993, 0.0], [-7.693, -6.662, 0.0], [-0.897, -0.476, 38.327]], "species": ["B", "B", "B", "B", "B", "B", "B", "B", "B", "B", "B", "B", "B", "B", "B", "B", "B", "B", "B", "B", "B", "B", "B", "B", "B", "B", "B", "B", "B", "B", "B", "B", "B", "B", "B", "B", "Zr", "Zr", "Zr", "Zr", "B", "B", "B", "B", "B", "B", "B", "B", "B", "B", "B", "B", "Si", "Si", "Si", "Si", "Si", "Si", "Si", "Zr", "Si", "Si", "Si", "Si", "Si", "Si", "Si", "Si", "Si", "Si", "Si", "Si", "Si", "Si", "Si", "Si", "Si", "Si", "Si", "Si", "Si", "Si", "Si", "Si", "Si", "Si", "Si", "Si", "Si", "Si", "Si", "Si", "Si", "Si", "Si", "Si", "Si", "Si", "Si", "Si", "Si", "Si", "Si", "Si", "Si", "Si", "Si", "Si", "Si", "Si", "Si", "Si", "Si", "Si", "Si", "Si", "Si", "Si", "Si", "Si", "Si", "Si", "Si", "Si", "Si", "Si", "Si", "Si", "Si", "Si", "Si", "Si", "Si", "Si", "Si", "Si", "Si", "Si", "Si", "Si", "Si", "Si", "Si", "Si", "Si", "Si", "Si", "Si", "Si", "Si", "Si", "B", "B", "B", "B", "B", "B", "B", "B", "B", "B", "B", "B", "Zr", "Zr", "Zr", "Zr", "B", "B", "B", "B", "B", "B", "B", "B", "B", "B", "B", "B", "B", "B", "B", "B", "B", "B", "B", "B", "B", "B", "B", "B", "B", "B", "B", "B", "B", "B", "B", "B", "B", "B", "B", "B", "B", "B", "B", "B", "B", "B", "B", "B", "B", "B", "B", "B", "Zr", "Zr", "Zr", "Zr", "B", "B", "B", "B", "B", "B", "B", "B", "B", "B", "B", "B", "B", "B", "B", "B", "B", "B", "B", "B", "B", "B", "B", "B", "B", "B", "B", "B", "B", "B", "B", "B", "B", "B", "B", "B", "B", "B", "B", "B", "B", "B", "B", "B", "B", "B", "B", "B", "Zr", "Zr", "Zr", "Zr", "B", "B", "B", "B", "B", "B", "B", "B", "B", "B", "B", "B"], "cartesian_positions_angstrom": [[-6.095, -0.632, -14.917], [-8.09, 1.63, -14.914], [-1.373, 5.446, -14.893], [-5.476, -3.939, -14.9], [-8.388, 3.246, -14.894], [-7.413, -1.749, -14.878], [-1.69, 7.145, -14.89], [-7.103, -3.366, -14.898], [-7.067, 4.358, -14.891], [-4.237, -2.859, -14.861], [-4.542, -1.16, -14.866], [-0.717, 2.173, -14.895], [-3.236, 7.693, -14.872], [-5.22, 2.119, -14.882], [-6.47, 1.052, -14.875], [-2.271, 2.696, -14.874], [-0.387, 0.48, -14.881], [-5.518, 3.815, -14.87], [-2.614, 4.373, -14.851], [-4.535, 6.571, -14.869], [-4.229, 4.959, -14.849], [-3.247, -0.029, -14.828], [-1.619, -0.601, -14.855], [-3.578, 1.579, -14.819], [-8.39, 0.702, -13.458], [-6.773, 0.04, -13.452], [-8.136, -1.042, -13.428], [-5.767, -4.876, -13.428], [-7.426, -4.291, -13.426], [-3.263, -2.687, -13.386], [-7.122, -6.025, -13.399], [-4.561, 4.045, -13.373], [-1.927, -1.544, -13.384], [-4.318, 2.305, -13.37], [-2.911, 3.388, -13.37], [-3.598, -0.946, -13.35], [-5.828, -2.313, -12.961], [-6.833, 2.745, -12.958], [-2.936, 6.041, -12.939], [-1.887, 1.056, -12.932], [-6.798, 5.424, -12.007], [-9.345, 3.015, -12.006], [-1.918, 3.544, -11.958], [-4.911, 1.501, -11.98], [-7.893, -3.476, -12.014], [-4.316, -0.192, -11.938], [-5.341, 6.435, -11.934], [-5.236, 4.669, -11.916], [-2.914, 8.406, -11.944], [-6.012, 0.146, -11.946], [-8.92, 1.311, -11.953], [-8.463, -1.808, -11.931], [-7.883, -0.108, -10.85], [-6.258, -3.91, -10.654], [-5.023, 3.127, -10.61], [-4.28, 7.577, -10.571], [-7.298, -5.949, -10.381], [-3.017, 0.026, -10.387], [-2.696, 2.673, -10.361], [-5.431, -1.156, -9.934], [-7.718, -0.016, -8.39], [-3.848, 6.725, -8.377], [-5.715, 3.298, -8.351], [-7.664, -6.638, -8.198], [-5.812, -3.41, -8.277], [-1.95, 3.304, -8.235], [-3.818, 0.047, -8.114], [-1.928, 7.764, -7.501], [-7.702, -2.225, -7.497], [-5.806, 1.126, -7.475], [-3.857, 4.476, -7.489], [-7.625, 4.392, -7.456], [-3.841, -2.252, -7.468], [-1.876, 1.132, -7.385], [-7.693, -2.221, -5.104], [-1.923, 7.773, -5.104], [-5.77, 1.11, -5.104], [-7.693, 4.442, -5.104], [-1.923, 1.11, -5.104], [-3.846, 4.442, -5.104], [-3.846, -2.221, -5.104], [-5.77, -1.11, -4.318], [-7.693, 2.221, -4.318], [-3.846, 2.221, -4.318], [-5.77, 5.552, -4.318], [-7.693, -4.442, -4.318], [-1.923, 5.552, -4.318], [-1.923, -1.11, -4.318], [-5.77, -1.11, -1.963], [-7.693, 2.221, -1.963], [-3.846, 2.221, -1.963], [-5.77, 5.552, -1.963], [-7.693, -4.442, -1.963], [-1.923, 5.552, -1.963], [-1.923, -1.11, -1.963], [-3.846, 0.0, -1.178], [-5.77, 3.331, -1.178], [-1.923, 3.331, -1.178], [-3.846, 6.662, -1.178], [-5.77, -3.331, -1.178], [-7.693, 0.0, -1.178], [-1.923, 9.993, -1.178], [-3.846, 0.0, 1.178], [-5.77, 3.331, 1.178], [-1.923, 3.331, 1.178], [-3.846, 6.662, 1.178], [-5.77, -3.331, 1.178], [-7.693, 0.0, 1.178], [-1.923, 9.993, 1.178], [-1.923, 1.11, 1.963], [-3.846, 4.442, 1.963], [-7.693, -2.221, 1.963], [-1.923, 7.773, 1.963], [-3.846, -2.221, 1.963], [-5.77, 1.11, 1.963], [-7.693, 4.442, 1.963], [-1.923, 1.11, 4.318], [-3.846, 4.442, 4.318], [-7.693, -2.221, 4.318], [-1.923, 7.773, 4.318], [-3.846, -2.221, 4.318], [-5.77, 1.11, 4.318], [-7.693, 4.442, 4.318], [-7.693, -4.442, 5.104], [-1.923, 5.552, 5.104], [-5.77, -1.11, 5.104], [-7.693, 2.221, 5.104], [-1.923, -1.11, 5.104], [-3.846, 2.221, 5.104], [-5.77, 5.552, 5.104], [-7.692, 2.217, 7.389], [-5.761, 5.578, 7.465], [-5.744, -1.133, 7.462], [-1.953, -1.117, 7.462], [-7.716, -4.426, 7.493], [-3.826, 2.241, 7.495], [-1.925, 5.52, 7.489], [-5.806, 3.345, 8.175], [-7.667, 0.01, 8.161], [-9.612, 3.299, 8.16], [-3.806, 6.671, 8.3], [-3.87, 0.032, 8.296], [-5.776, -3.369, 8.3], [-1.921, 3.331, 8.397], [-6.423, 3.804, 10.38], [-6.924, 0.25, 10.354], [-2.073, 9.224, 10.364], [-4.586, 0.158, 10.555], [-3.337, 7.256, 10.553], [-5.494, -4.047, 10.56], [-1.914, 3.352, 10.796], [-1.266, 5.021, 11.898], [-0.79, 1.96, 11.895], [-3.678, 3.079, 11.898], [-4.324, -3.099, 11.924], [-4.355, -1.335, 11.926], [-2.821, -2.191, 11.926], [-1.798, 6.692, 11.944], [-4.836, 1.769, 11.94], [-6.769, -5.079, 11.941], [-0.307, 0.283, 11.983], [-7.753, -0.376, 11.981], [-5.376, 3.478, 11.985], [-7.69, 2.245, 12.858], [-6.744, -2.767, 12.903], [-2.862, 0.605, 12.912], [-3.81, 5.566, 12.9], [-6.065, 4.23, 13.358], [-6.758, -0.153, 13.354], [-2.525, 9.308, 13.358], [-2.225, 7.558, 13.35], [-7.729, 4.847, 13.345], [-5.39, 0.979, 13.338], [-6.391, 5.984, 13.348], [-5.078, -0.75, 13.347], [-3.88, 8.147, 13.354], [-1.548, 4.301, 13.42], [-1.269, 2.569, 13.423], [-2.909, 3.198, 13.425], [-6.082, 1.706, 14.808], [-8.941, 1.115, 14.823], [-8.022, 3.887, 14.811], [-5.434, -1.672, 14.819], [-6.401, 3.313, 14.831], [-2.576, -1.084, 14.829], [-7.389, 0.589, 14.834], [-5.124, -3.285, 14.837], [-5.418, 6.137, 14.82], [-2.554, 6.647, 14.846], [-9.256, 2.809, 14.832], [-4.128, -0.542, 14.842], [-4.175, 7.212, 14.841], [-6.422, -4.407, 14.843], [-4.449, 1.144, 14.843], [-1.264, 0.036, 14.852], [-5.108, 4.442, 14.852], [-7.058, -1.094, 14.847], [-2.249, 5.031, 14.855], [-7.974, -3.864, 14.859], [-3.203, 2.216, 14.853], [-1.571, 1.648, 14.884], [-3.558, 3.903, 14.892], [-8.298, -2.168, 14.881], [-6.406, 0.785, 16.284], [-2.576, 4.109, 16.328], [-5.458, -4.211, 16.301], [-1.617, -0.898, 16.302], [-6.073, -0.936, 16.294], [-2.24, 2.392, 16.329], [-7.058, 4.066, 16.283], [-3.208, 7.382, 16.309], [-4.76, 0.207, 16.305], [-0.921, 3.546, 16.326], [-5.739, 5.218, 16.297], [-1.885, 8.53, 16.291], [-7.691, -5.55, 16.897], [-3.822, -2.208, 16.859], [-8.656, -0.527, 16.886], [-4.794, 2.788, 16.894], [-6.056, -3.511, 17.699], [-2.228, -0.19, 17.702], [-7.015, 1.493, 17.681], [-3.188, 4.811, 17.717], [-6.37, -1.811, 17.688], [-2.552, 1.524, 17.714], [-7.357, 3.194, 17.675], [-3.512, 6.521, 17.702], [-7.697, -2.942, 17.713], [-3.862, 0.378, 17.712], [-8.665, 2.043, 17.69], [-4.825, 5.384, 17.7], [-7.066, -1.064, 19.106], [-3.201, 2.27, 19.166], [-8.013, 3.934, 19.123], [-4.172, 7.267, 19.147], [-6.403, -4.454, 19.131], [-2.555, -1.119, 19.164], [-7.374, 0.544, 19.115], [-3.505, 3.879, 19.179], [-8.357, -2.198, 19.155], [-4.51, 1.147, 19.144], [-9.318, 2.808, 19.134], [-5.473, 6.135, 19.146], [-5.095, -3.322, 19.154], [-1.247, 0.015, 19.135], [-6.061, 1.667, 19.144], [-2.204, 5.014, 19.141], [-5.429, -1.62, 19.162], [-1.574, 1.706, 19.155], [-6.382, 3.365, 19.127], [-2.542, 6.704, 19.149], [-8.03, -3.886, 19.156], [-4.19, -0.548, 19.178], [-9.002, 1.116, 19.152], [-5.143, 4.434, 19.145], [-7.362, -1.993, 20.576], [-3.544, 1.313, 20.605], [-8.339, 2.992, 20.575], [-4.496, 6.326, 20.594], [-7.041, -3.708, 20.583], [-3.205, -0.389, 20.623], [-8.006, 1.278, 20.582], [-4.189, 4.616, 20.613], [-5.73, -2.575, 20.602], [-1.894, 0.749, 20.595], [-6.702, 2.426, 20.583], [-2.861, 5.743, 20.589], [-2.881, 8.354, 21.395], [-6.723, 5.014, 21.437], [-1.922, 3.314, 21.414], [-5.748, 0.027, 21.417], [-8.937, 3.704, 21.975], [-5.098, 7.023, 21.994], [-7.976, -1.301, 21.972], [-4.153, 2.015, 22.005], [-7.343, -4.576, 21.966], [-3.504, -1.252, 22.02], [-8.324, 0.41, 21.968], [-4.488, 3.734, 22.008], [-0.972, 0.943, 21.981], [-4.816, -2.404, 22.003], [-1.942, 5.909, 21.979], [-5.798, 2.585, 21.986]]}}, {"contact_face": "(111)", "contact_strains_percent": [-2.6, -2.6], "area_angstrom2": 89.7, "formula": "B168Si98Zr19", "electron_barrier_eV": 0.21, "hole_barrier_eV": 0.91, "interface_energy_J_per_m2": 1.37, "rough_electron_barriers_at_the_semiconductors_upper_and_lower_faces_from_the_field_in_its_middle_eV": [0.45, -0.03], "k_mesh": [4, 4, 1], "largest_force_eV_per_angstrom": 0.075, "relaxation_settled": true, "thickest_mixed_layer_angstrom": 1.1, "contact_atoms": 187, "contact_atoms_over_3.6_angstrom_from_the_semiconductors": 128, "structure_from_the_learned_potential": {"lattice_angstrom": [[-1.923, 9.993, 0.0], [-7.693, -6.662, 0.0], [-0.099, 2.315, 38.316]], "species": ["B", "B", "B", "B", "B", "B", "B", "B", "B", "B", "B", "B", "B", "B", "B", "B", "B", "B", "B", "B", "B", "B", "B", "B", "B", "B", "B", "B", "B", "B", "B", "B", "B", "B", "B", "B", "Zr", "Zr", "Zr", "Zr", "B", "B", "B", "B", "B", "B", "B", "B", "B", "B", "B", "B", "Si", "Si", "Si", "Si", "Si", "Si", "Si", "Zr", "Zr", "Si", "Si", "Si", "Si", "Si", "Si", "Si", "Si", "Si", "Si", "Si", "Si", "Si", "Si", "Si", "Si", "Si", "Si", "Si", "Si", "Si", "Si", "Si", "Si", "Si", "Si", "Si", "Si", "Si", "Si", "Si", "Si", "Si", "Si", "Si", "Si", "Si", "Si", "Si", "Si", "Si", "Si", "Si", "Si", "Si", "Si", "Si", "Si", "Si", "Si", "Si", "Si", "Si", "Si", "Si", "Si", "Si", "Si", "Si", "Si", "Si", "Si", "Si", "Si", "Si", "Si", "Si", "Si", "Si", "Si", "Si", "Si", "Si", "Si", "Si", "Si", "Si", "Si", "Si", "Si", "Si", "Si", "Si", "Si", "Zr", "Si", "Si", "Si", "Si", "Si", "Si", "Si", "B", "B", "B", "B", "B", "B", "B", "B", "B", "B", "B", "B", "Zr", "Zr", "Zr", "Zr", "B", "B", "B", "B", "B", "B", "B", "B", "B", "B", "B", "B", "B", "B", "B", "B", "B", "B", "B", "B", "B", "B", "B", "B", "B", "B", "B", "B", "B", "B", "B", "B", "B", "B", "B", "B", "B", "B", "B", "B", "B", "B", "B", "B", "B", "B", "B", "B", "Zr", "Zr", "Zr", "Zr", "B", "B", "B", "B", "B", "B", "B", "B", "B", "B", "B", "B", "B", "B", "B", "B", "B", "B", "B", "B", "B", "B", "B", "B", "B", "B", "B", "B", "B", "B", "B", "B", "B", "B", "B", "B", "B", "B", "B", "B", "B", "B", "B", "B", "B", "B", "B", "B", "Zr", "Zr", "Zr", "Zr", "B", "B", "B", "B", "B", "B", "B", "B", "B", "B", "B", "B"], "cartesian_positions_angstrom": [[-2.328, 1.072, -14.95], [-5.274, 0.477, -14.922], [-3.283, -1.795, -14.922], [-5.854, -3.985, -14.917], [-4.919, -1.213, -14.906], [-6.173, -2.287, -14.912], [-1.08, 2.145, -14.901], [-6.216, 5.477, -14.887], [-7.789, -1.704, -14.893], [-3.268, 6.048, -14.882], [-2.379, 8.834, -14.878], [-5.874, 3.797, -14.876], [-3.963, 1.589, -14.869], [-7.122, 2.726, -14.863], [-8.752, 3.273, -14.88], [-7.15, -5.106, -14.883], [-4.255, 3.211, -14.856], [-1.401, 3.832, -14.869], [-2.04, 7.143, -14.86], [-6.822, 1.031, -14.862], [-8.11, -0.09, -14.856], [-4.898, 6.581, -14.854], [-2.961, 4.353, -14.84], [-2.014, -0.614, -14.838], [-3.209, 0.783, -13.481], [-4.632, -0.232, -13.467], [-3.032, -0.942, -13.424], [-7.144, -2.457, -13.423], [-5.568, 4.761, -13.404], [-6.806, -4.167, -13.424], [-1.745, 8.132, -13.389], [-8.073, 2.588, -13.372], [-0.798, 3.068, -13.377], [-4.162, 5.844, -13.364], [-3.934, 4.097, -13.354], [-7.788, 0.829, -13.339], [-1.639, 5.48, -13.003], [-4.652, -2.855, -13.014], [-0.691, 0.569, -12.994], [-5.594, 2.16, -12.946], [-5.455, -0.366, -12.015], [-6.72, -1.629, -12.02], [-2.739, 8.204, -12.007], [-2.962, 1.518, -11.973], [-1.78, 2.777, -11.985], [-6.113, -4.748, -11.967], [-7.864, 3.522, -11.934], [-6.43, 4.572, -11.934], [-3.826, 6.78, -11.938], [-3.556, 3.172, -11.918], [-2.566, -1.633, -11.905], [-7.158, 0.052, -11.896], [-3.579, -0.144, -10.858], [-6.628, -3.313, -10.689], [-9.158, 2.687, -10.635], [-5.081, 3.794, -10.612], [-2.252, 3.89, -10.419], [-2.756, 6.156, -10.354], [-8.34, 0.55, -10.329], [-5.544, 6.562, -10.22], [-6.002, -0.914, -9.824], [-3.784, 0.003, -8.403], [-9.598, 3.344, -8.4], [-5.702, 3.399, -8.365], [-5.884, -3.347, -8.343], [-1.985, 3.343, -8.193], [-3.757, 6.63, -8.182], [-7.744, 0.116, -8.059], [-3.892, -2.197, -7.527], [-7.689, 4.43, -7.529], [-1.896, 1.102, -7.523], [-5.703, 1.178, -7.502], [-7.743, -2.186, -7.455], [-3.86, 4.444, -7.377], [-1.969, 7.897, -7.384], [-7.693, -2.221, -5.104], [-1.923, 7.773, -5.104], [-5.77, 1.11, -5.104], [-7.693, 4.442, -5.104], [-1.923, 1.11, -5.104], [-3.846, 4.442, -5.104], [-3.846, -2.221, -5.104], [-5.77, -1.11, -4.318], [-7.693, 2.221, -4.318], [-3.846, 2.221, -4.318], [-5.77, 5.552, -4.318], [-7.693, -4.442, -4.318], [-1.923, 5.552, -4.318], [-1.923, -1.11, -4.318], [-5.77, -1.11, -1.963], [-7.693, 2.221, -1.963], [-3.846, 2.221, -1.963], [-5.77, 5.552, -1.963], [-7.693, -4.442, -1.963], [-1.923, 5.552, -1.963], [-1.923, -1.11, -1.963], [-3.846, 0.0, -1.178], [-5.77, 3.331, -1.178], [-1.923, 3.331, -1.178], [-3.846, 6.662, -1.178], [-5.77, -3.331, -1.178], [-7.693, 0.0, -1.178], [-1.923, 9.993, -1.178], [-3.846, 0.0, 1.178], [-5.77, 3.331, 1.178], [-1.923, 3.331, 1.178], [-3.846, 6.662, 1.178], [-5.77, -3.331, 1.178], [-7.693, 0.0, 1.178], [-1.923, 9.993, 1.178], [-1.923, 1.11, 1.963], [-3.846, 4.442, 1.963], [-7.693, -2.221, 1.963], [-1.923, 7.773, 1.963], [-3.846, -2.221, 1.963], [-5.77, 1.11, 1.963], [-7.693, 4.442, 1.963], [-1.923, 1.11, 4.318], [-3.846, 4.442, 4.318], [-7.693, -2.221, 4.318], [-1.923, 7.773, 4.318], [-3.846, -2.221, 4.318], [-5.77, 1.11, 4.318], [-7.693, 4.442, 4.318], [-7.693, -4.442, 5.104], [-1.923, 5.552, 5.104], [-5.77, -1.11, 5.104], [-7.693, 2.221, 5.104], [-1.923, -1.11, 5.104], [-3.846, 2.221, 5.104], [-5.77, 5.552, 5.104], [-1.991, -1.067, 7.386], [-7.788, 2.214, 7.419], [-1.922, 5.531, 7.404], [-7.711, -4.395, 7.506], [-5.838, 5.537, 7.515], [-5.75, -1.14, 7.516], [-3.87, 2.226, 7.536], [-3.773, 6.724, 8.174], [-7.706, -0.013, 8.163], [-0.09, 0.02, 8.183], [-5.88, 3.242, 8.32], [-3.85, -0.007, 8.342], [-1.948, 3.385, 8.353], [-5.786, -3.34, 8.421], [-4.631, 5.049, 10.193], [-2.748, 7.219, 10.345], [-0.797, -0.337, 10.377], [-7.908, 0.548, 10.404], [-3.106, -0.029, 10.588], [-2.074, 4.104, 10.607], [-6.375, 2.573, 10.634], [-5.649, -3.417, 10.831], [-3.768, -3.154, 11.842], [-4.817, 2.2, 11.857], [-3.432, 3.265, 11.88], [-8.46, -1.618, 11.88], [-3.948, 6.649, 11.904], [-3.205, 1.494, 11.898], [-6.293, -5.068, 11.934], [-2.732, -1.71, 11.937], [-7.541, -6.272, 11.945], [-6.755, -2.003, 11.942], [-7.804, 3.216, 11.978], [-7.203, -0.344, 11.983], [-0.769, 2.748, 12.901], [-4.757, -0.553, 12.917], [-1.737, 7.89, 12.939], [-5.731, 4.391, 12.966], [-3.33, 5.862, 13.325], [-1.723, 5.134, 13.322], [-2.49, 0.838, 13.324], [-0.821, 0.204, 13.349], [-5.619, 1.866, 13.355], [-2.204, -0.902, 13.35], [-6.937, 0.678, 13.353], [-3.154, 4.097, 13.355], [-4.597, -3.209, 13.38], [-7.276, 2.425, 13.393], [-5.974, -4.3, 13.437], [-6.217, -2.574, 13.448], [-4.357, 5.553, 14.792], [-1.47, 6.139, 14.784], [-4.983, 1.092, 14.82], [-3.407, 8.332, 14.816], [-4.357, -2.207, 14.826], [-2.422, 3.341, 14.804], [-3.421, 0.573, 14.824], [-2.126, 1.72, 14.814], [-7.921, 0.558, 14.829], [-2.104, 9.452, 14.847], [-0.507, 1.135, 14.849], [-1.112, 4.452, 14.841], [-3.115, -1.122, 14.848], [-7.258, -2.776, 14.861], [-3.089, 6.718, 14.85], [-4.058, 3.861, 14.851], [-5.302, 2.777, 14.87], [-6.93, 3.351, 14.876], [-8.24, 2.25, 14.868], [-6.301, -0.02, 14.873], [-5.914, 6.094, 14.87], [-7.237, 4.97, 14.894], [-6.941, -4.468, 14.886], [-5.982, -1.635, 14.904], [-2.09, 4.249, 16.289], [-5.933, 0.922, 16.305], [-1.152, -0.741, 16.296], [-4.962, -4.083, 16.326], [-3.732, 4.821, 16.285], [-7.588, 1.473, 16.306], [-2.794, -0.178, 16.297], [-6.614, -3.518, 16.321], [-2.41, 5.958, 16.284], [-6.278, 2.618, 16.327], [-1.496, 0.971, 16.292], [-5.293, -2.383, 16.322], [-8.531, 3.893, 16.975], [-4.664, 7.233, 16.976], [-7.552, -1.1, 16.98], [-3.722, 2.239, 16.97], [-7.54, -3.699, 17.695], [-3.694, -0.352, 17.688], [-8.504, 1.313, 17.692], [-4.646, 4.639, 17.678], [-1.484, 3.55, 17.683], [-5.332, 0.208, 17.688], [-2.457, 8.54, 17.682], [-6.28, 5.215, 17.71], [-1.175, 1.842, 17.682], [-4.99, -1.499, 17.701], [-2.115, 6.833, 17.681], [-5.969, 3.508, 17.704], [-7.228, -2.747, 19.134], [-3.374, 0.581, 19.138], [-8.18, 2.246, 19.151], [-4.342, 5.584, 19.13], [-1.164, 4.482, 19.139], [-5.002, 1.147, 19.133], [-2.117, 9.478, 19.133], [-5.973, 6.145, 19.165], [-0.505, 1.095, 19.128], [-4.361, -2.24, 19.164], [-1.474, 6.092, 19.142], [-5.31, 2.755, 19.141], [-2.463, 3.348, 19.135], [-6.308, 0.021, 19.136], [-3.424, 8.352, 19.145], [-7.271, 5.012, 19.145], [-2.136, 1.653, 19.136], [-5.99, -1.673, 19.128], [-3.102, 6.658, 19.128], [-6.939, 3.319, 19.16], [-6.894, -4.44, 19.146], [-3.054, -1.114, 19.138], [-7.859, 0.553, 19.138], [-4.011, 3.889, 19.135], [-7.872, -4.636, 20.584], [-4.011, -1.302, 20.6], [-8.828, 0.368, 20.588], [-4.984, 3.69, 20.586], [-1.817, 2.587, 20.581], [-5.658, -0.743, 20.576], [-2.777, 7.586, 20.591], [-6.624, 4.274, 20.602], [-8.2, -2.931, 20.586], [-4.354, 0.399, 20.58], [-9.166, 2.074, 20.598], [-5.297, 5.395, 20.598], [-6.612, 1.686, 21.305], [-2.744, 5.01, 21.307], [-5.635, -3.314, 21.319], [-1.785, -0.001, 21.306], [-7.548, 4.109, 21.988], [-3.682, 7.409, 21.987], [-6.58, -0.906, 21.951], [-2.731, 2.399, 21.962], [-7.274, -5.332, 21.975], [-3.404, -2.018, 21.985], [-8.223, -0.338, 21.974], [-4.37, 2.99, 21.968], [-8.856, 2.959, 21.988], [-4.989, 6.267, 21.988], [-7.884, -2.048, 21.968], [-4.05, 1.276, 21.96]]}, "structure_relaxed_in_r2scan": {"lattice_angstrom": [[-1.923, 9.993, 0.0], [-7.693, -6.662, 0.0], [-0.081, 2.3, 38.388]], "species": ["B", "B", "B", "B", "B", "B", "B", "B", "B", "B", "B", "B", "B", "B", "B", "B", "B", "B", "B", "B", "B", "B", "B", "B", "B", "B", "B", "B", "B", "B", "B", "B", "B", "B", "B", "B", "Zr", "Zr", "Zr", "Zr", "B", "B", "B", "B", "B", "B", "B", "B", "B", "B", "B", "B", "Si", "Si", "Si", "Si", "Si", "Si", "Si", "Zr", "Zr", "Si", "Si", "Si", "Si", "Si", "Si", "Si", "Si", "Si", "Si", "Si", "Si", "Si", "Si", "Si", "Si", "Si", "Si", "Si", "Si", "Si", "Si", "Si", "Si", "Si", "Si", "Si", "Si", "Si", "Si", "Si", "Si", "Si", "Si", "Si", "Si", "Si", "Si", "Si", "Si", "Si", "Si", "Si", "Si", "Si", "Si", "Si", "Si", "Si", "Si", "Si", "Si", "Si", "Si", "Si", "Si", "Si", "Si", "Si", "Si", "Si", "Si", "Si", "Si", "Si", "Si", "Si", "Si", "Si", "Si", "Si", "Si", "Si", "Si", "Si", "Si", "Si", "Si", "Si", "Si", "Si", "Si", "Si", "Si", "Zr", "Si", "Si", "Si", "Si", "Si", "Si", "Si", "B", "B", "B", "B", "B", "B", "B", "B", "B", "B", "B", "B", "Zr", "Zr", "Zr", "Zr", "B", "B", "B", "B", "B", "B", "B", "B", "B", "B", "B", "B", "B", "B", "B", "B", "B", "B", "B", "B", "B", "B", "B", "B", "B", "B", "B", "B", "B", "B", "B", "B", "B", "B", "B", "B", "B", "B", "B", "B", "B", "B", "B", "B", "B", "B", "B", "B", "Zr", "Zr", "Zr", "Zr", "B", "B", "B", "B", "B", "B", "B", "B", "B", "B", "B", "B", "B", "B", "B", "B", "B", "B", "B", "B", "B", "B", "B", "B", "B", "B", "B", "B", "B", "B", "B", "B", "B", "B", "B", "B", "B", "B", "B", "B", "B", "B", "B", "B", "B", "B", "B", "B", "Zr", "Zr", "Zr", "Zr", "B", "B", "B", "B", "B", "B", "B", "B", "B", "B", "B", "B"], "cartesian_positions_angstrom": [[-2.367, 1.071, -14.918], [-5.335, 0.496, -14.903], [-3.353, -1.798, -14.932], [-5.872, -3.988, -14.916], [-4.979, -1.204, -14.902], [-6.213, -2.295, -14.925], [-1.108, 2.133, -14.919], [-6.237, 5.479, -14.895], [-7.834, -1.706, -14.866], [-3.3, 6.039, -14.886], [-2.448, 8.832, -14.897], [-5.91, 3.794, -14.897], [-4.007, 1.599, -14.908], [-7.17, 2.737, -14.846], [-8.812, 3.269, -14.913], [-7.18, -5.108, -14.88], [-4.294, 3.218, -14.851], [-1.43, 3.817, -14.899], [-2.089, 7.143, -14.847], [-6.882, 1.042, -14.866], [-8.162, -0.092, -14.871], [-4.931, 6.586, -14.835], [-2.982, 4.345, -14.852], [-2.083, -0.62, -14.887], [-3.307, 0.82, -13.478], [-4.698, -0.24, -13.456], [-3.08, -0.909, -13.432], [-7.156, -2.439, -13.41], [-5.595, 4.759, -13.411], [-6.815, -4.164, -13.426], [-1.806, 8.145, -13.392], [-8.133, 2.599, -13.383], [-0.801, 3.081, -13.402], [-4.209, 5.861, -13.353], [-3.956, 4.119, -13.356], [-7.855, 0.837, -13.333], [-1.708, 5.445, -13.018], [-4.659, -2.842, -13.053], [-0.8, 0.519, -13.028], [-5.635, 2.187, -12.967], [-5.504, -0.341, -11.986], [-6.749, -1.625, -11.984], [-2.769, 8.228, -11.984], [-3.0, 1.543, -11.991], [-1.803, 2.786, -12.036], [-6.122, -4.713, -11.97], [-7.958, 3.548, -11.973], [-6.466, 4.533, -11.941], [-3.853, 6.816, -11.94], [-3.558, 3.2, -11.934], [-2.599, -1.591, -11.908], [-7.23, 0.067, -11.883], [-3.603, -0.093, -10.881], [-6.736, -3.338, -10.676], [-9.186, 2.682, -10.636], [-5.044, 3.881, -10.615], [-2.182, 3.865, -10.433], [-2.796, 6.123, -10.343], [-8.403, 0.536, -10.309], [-5.561, 6.547, -10.21], [-5.953, -0.933, -9.799], [-3.762, 0.048, -8.392], [-9.613, 3.357, -8.405], [-5.708, 3.397, -8.389], [-5.974, -3.373, -8.387], [-2.009, 3.369, -8.177], [-3.78, 6.659, -8.156], [-7.768, 0.116, -8.059], [-3.906, -2.174, -7.554], [-7.69, 4.422, -7.536], [-1.884, 1.125, -7.504], [-5.715, 1.177, -7.502], [-7.764, -2.18, -7.438], [-3.895, 4.466, -7.373], [-1.974, 7.915, -7.377], [-7.693, -2.221, -5.104], [-1.923, 7.773, -5.104], [-5.77, 1.11, -5.104], [-7.693, 4.442, -5.104], [-1.923, 1.11, -5.104], [-3.846, 4.442, -5.104], [-3.846, -2.221, -5.104], [-5.77, -1.11, -4.318], [-7.693, 2.221, -4.318], [-3.846, 2.221, -4.318], [-5.77, 5.552, -4.318], [-7.693, -4.442, -4.318], [-1.923, 5.552, -4.318], [-1.923, -1.11, -4.318], [-5.77, -1.11, -1.963], [-7.693, 2.221, -1.963], [-3.846, 2.221, -1.963], [-5.77, 5.552, -1.963], [-7.693, -4.442, -1.963], [-1.923, 5.552, -1.963], [-1.923, -1.11, -1.963], [-3.846, 0.0, -1.178], [-5.77, 3.331, -1.178], [-1.923, 3.331, -1.178], [-3.846, 6.662, -1.178], [-5.77, -3.331, -1.178], [-7.693, 0.0, -1.178], [-1.923, 9.993, -1.178], [-3.846, 0.0, 1.178], [-5.77, 3.331, 1.178], [-1.923, 3.331, 1.178], [-3.846, 6.662, 1.178], [-5.77, -3.331, 1.178], [-7.693, 0.0, 1.178], [-1.923, 9.993, 1.178], [-1.923, 1.11, 1.963], [-3.846, 4.442, 1.963], [-7.693, -2.221, 1.963], [-1.923, 7.773, 1.963], [-3.846, -2.221, 1.963], [-5.77, 1.11, 1.963], [-7.693, 4.442, 1.963], [-1.923, 1.11, 4.318], [-3.846, 4.442, 4.318], [-7.693, -2.221, 4.318], [-1.923, 7.773, 4.318], [-3.846, -2.221, 4.318], [-5.77, 1.11, 4.318], [-7.693, 4.442, 4.318], [-7.693, -4.442, 5.104], [-1.923, 5.552, 5.104], [-5.77, -1.11, 5.104], [-7.693, 2.221, 5.104], [-1.923, -1.11, 5.104], [-3.846, 2.221, 5.104], [-5.77, 5.552, 5.104], [-1.981, -1.059, 7.386], [-7.761, 2.196, 7.426], [-1.918, 5.516, 7.397], [-7.705, -4.403, 7.489], [-5.838, 5.538, 7.522], [-5.736, -1.163, 7.501], [-3.862, 2.212, 7.537], [-3.769, 6.727, 8.155], [-7.692, -0.045, 8.159], [-0.058, 0.022, 8.177], [-5.867, 3.242, 8.345], [-3.854, -0.025, 8.35], [-1.934, 3.371, 8.349], [-5.794, -3.349, 8.42], [-4.537, 5.074, 10.215], [-2.726, 7.254, 10.325], [-0.812, -0.352, 10.344], [-7.934, 0.497, 10.403], [-3.121, -0.091, 10.605], [-2.059, 4.118, 10.603], [-6.38, 2.581, 10.647], [-5.684, -3.44, 10.816], [-3.776, -3.27, 11.837], [-4.863, 2.189, 11.932], [-3.396, 3.201, 11.907], [-8.435, -1.682, 11.922], [-3.947, 6.667, 11.907], [-3.296, 1.415, 11.939], [-6.371, -5.064, 11.947], [-2.806, -1.754, 11.977], [-7.604, -6.309, 11.97], [-6.713, -2.002, 11.962], [-7.86, 3.215, 12.007], [-7.249, -0.359, 12.021], [-0.826, 2.716, 12.951], [-4.773, -0.521, 12.985], [-1.827, 7.864, 12.996], [-5.794, 4.334, 13.001], [-3.333, 5.831, 13.336], [-1.729, 5.112, 13.328], [-2.563, 0.801, 13.367], [-0.896, 0.173, 13.378], [-5.679, 1.856, 13.408], [-2.267, -0.935, 13.383], [-7.012, 0.667, 13.381], [-3.165, 4.062, 13.369], [-4.602, -3.26, 13.38], [-7.34, 2.404, 13.418], [-6.009, -4.332, 13.44], [-6.214, -2.589, 13.472], [-4.357, 5.528, 14.821], [-1.5, 6.105, 14.802], [-5.048, 1.086, 14.884], [-3.461, 8.318, 14.834], [-4.395, -2.24, 14.82], [-2.459, 3.316, 14.86], [-3.49, 0.562, 14.87], [-2.183, 1.698, 14.834], [-7.966, 0.531, 14.893], [-2.167, 9.437, 14.889], [-0.558, 1.122, 14.886], [-1.132, 4.408, 14.845], [-3.173, -1.132, 14.897], [-7.27, -2.805, 14.883], [-3.105, 6.708, 14.869], [-4.102, 3.838, 14.84], [-5.359, 2.77, 14.922], [-6.987, 3.328, 14.893], [-8.308, 2.224, 14.891], [-6.347, -0.04, 14.869], [-5.915, 6.056, 14.88], [-7.264, 4.954, 14.929], [-6.98, -4.488, 14.881], [-6.001, -1.648, 14.939], [-2.054, 4.24, 16.34], [-6.047, 0.878, 16.36], [-1.244, -0.77, 16.347], [-4.919, -4.083, 16.372], [-3.734, 4.722, 16.328], [-7.685, 1.504, 16.369], [-2.884, -0.161, 16.363], [-6.616, -3.597, 16.36], [-2.428, 5.935, 16.323], [-6.359, 2.629, 16.386], [-1.575, 0.979, 16.343], [-5.294, -2.396, 16.364], [-8.636, 3.856, 16.779], [-4.656, 7.214, 16.794], [-7.568, -1.13, 16.796], [-3.804, 2.203, 16.768], [-7.578, -3.872, 17.743], [-3.768, -0.206, 17.814], [-8.574, 1.44, 17.816], [-4.694, 4.45, 17.741], [-1.394, 3.637, 17.796], [-5.472, 0.057, 17.749], [-2.579, 8.41, 17.736], [-6.18, 5.318, 17.825], [-1.382, 1.891, 17.76], [-4.847, -1.572, 17.776], [-2.011, 6.763, 17.743], [-6.206, 3.571, 17.786], [-7.384, -2.668, 18.978], [-3.32, 0.453, 19.394], [-8.133, 2.135, 19.39], [-4.51, 5.655, 18.982], [-1.33, 4.424, 19.385], [-4.872, 1.13, 18.976], [-2.007, 9.455, 19.006], [-6.146, 6.088, 19.418], [-0.406, 1.114, 18.973], [-4.561, -2.25, 19.404], [-1.651, 6.075, 19.362], [-5.209, 2.782, 18.971], [-2.522, 3.232, 19.094], [-6.29, 0.109, 19.279], [-3.436, 8.415, 19.247], [-7.329, 4.893, 19.099], [-2.04, 1.546, 19.385], [-6.108, -1.569, 18.964], [-3.224, 6.738, 18.986], [-6.842, 3.218, 19.405], [-6.901, -4.357, 19.266], [-3.138, -1.228, 19.104], [-7.917, 0.457, 19.135], [-4.017, 3.97, 19.266], [-8.037, -4.76, 20.554], [-3.958, -1.186, 20.638], [-8.785, 0.46, 20.635], [-5.158, 3.565, 20.558], [-1.847, 2.754, 20.615], [-5.66, -0.922, 20.556], [-2.789, 7.44, 20.575], [-6.655, 4.43, 20.634], [-8.044, -3.014, 20.595], [-4.578, 0.448, 20.594], [-9.343, 2.108, 20.631], [-5.156, 5.312, 20.612], [-6.702, 1.686, 21.589], [-2.737, 5.01, 21.597], [-5.63, -3.331, 21.613], [-1.838, -0.005, 21.593], [-7.612, 4.15, 22.044], [-3.672, 7.367, 22.035], [-6.563, -0.968, 21.995], [-2.806, 2.467, 22.003], [-7.37, -5.352, 22.007], [-3.384, -2.01, 22.038], [-8.198, -0.34, 22.027], [-4.49, 2.964, 22.006], [-8.926, 2.948, 22.038], [-4.983, 6.231, 22.027], [-7.875, -2.093, 22.005], [-4.119, 1.264, 22.0]]}}], "notes_on_the_results": {"notes": ["at electron barriers under 0.11 eV the Fermi level is inside r²SCAN's own conduction band, whose electrons may hold the barrier up", "the search could add or remove atoms at the chemical potentials given, as if from a reservoir, and the interface energy includes what that gained; had the two crystals been their only source, with pure elements left over, the same cells would give 1.88 J/m², or less if those elements reacted in turn"]}, "run_times": ["structure search with the learned potential PET-MAD, 2 runs (283 to 285 atoms): 1,903 to 2,000 s each on 16 vCPUs (AMD EPYC).", "r²SCAN relaxation in our DFT code, 2 runs (283 to 285 atoms): 465 to 1,097 s each on 16 vCPUs (AMD EPYC).", "r²SCAN single point in our DFT code (283 atoms): 1,397 s on 16 vCPUs (AMD EPYC).", "r²SCAN single point in our DFT code (285 atoms): 300 s on 16 vCPUs (AMD EPYC)."]}